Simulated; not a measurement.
{"formula": "BaSnV2O8", "space_group": "P-3", "property": "band gap", "method": {"name": "HSE06, without phonons or spin–orbit coupling, but for the values that name the coupling", "program": "dft"}, "notes": ["HSE06's band edges were sought on its k-mesh, at points where the ground state's bands lie at or near their edges, and where its own levels pointed to a narrower gap. So a place that symmetry doesn't fix is usually taken from those bands, and is only rough.", "The change that spin–orbit coupling makes to the gap is from HSE06 made self-consistent with it.", "Coordinates of k are in the reciprocal axes of the conventional cell."], "structure": {"cell": {"a": 5.385, "c": 7.417}, "sites": [["Ba", "1a", 0, 0, 0], ["Sn", "1b", 0, 0, 0.5], ["V", "2d", "1/3", "2/3", 0.261], ["O", "2d", "1/3", "2/3", 0.0391], ["O", "6g", 0.0779, 0.3257, 0.3277]], "relaxed_in": "r²SCAN", "starting_structure": "a calculated one from the Alexandria database"}, "values": {"band_gap_eV": 4.95, "gap_type": "indirect", "valence_top_at": "M", "conduction_bottom_at": "near k = (0.65, −0.33, 0.25)", "least_direct_gap_eV": 5.07, "least_direct_gap_at": "M", "band_gap_with_spin_orbit_eV": 4.95, "least_direct_gap_with_spin_orbit_eV": 5.07}, "ground_state": {"method": "r²SCAN", "program": "dft", "energy_above_hull_meV_per_atom": 9, "band_gap_eV": 3.78, "band_gap_with_spin_orbit_eV": 3.78, "magnetic_order": "none"}, "notes_on_the_results": {"notes": ["The remaining notes are on the crystal's structure and ground state.", "The crystal lies 9 meV per atom above another structure of this formula, one from our own calculations in space group C2/m."], "on_the_method": {"known_error": "In our tests on 35 oxides of early transition metals to which it gave over 4 eV, HSE06's gap was always wider than the measured one, mostly an edge of absorption, by 1.0 eV on average."}}, "run_times": {"this_property": ["HSE06 single point with band energies, 2 runs (12 atoms): 10 s (24 k-points, bands at 1 k-point) and 12 s (18 k-points, bands at 2 k-points) on 16 vCPUs (AMD EPYC).", "HSE06+SOC single point with band energies (12 atoms, 18 k-points, bands at 2 k-points): 66 s on 16 vCPUs (AMD EPYC).", "Together these used 23 vCPU-minutes."]}}